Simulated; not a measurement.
{"formula": "BaSrLa2", "space_group": "P4mm", "property": "relaxed structure and formation energy", "method": {"name": "r²SCAN", "program": "dft", "known_error": "On alloys and other crystals with few anions or none in our tests, it missed measured formation enthalpies by 0.05 eV per atom and volumes by 1.5% on average. Its competing phases and elements may have used any of our builds. Put on one zero, their energies agreed within 0.13 meV per atom in nine of ten, but about one magnetic run in fifty ended in another state."}, "notes": ["A learned potential took the relaxation's first steps, and DFT finished it. No distortion of lower symmetry was looked for, except any that an order of spins or orbitals brings, so the crystal may be unstable against one.", "The hull is built from a list of measured and predicted phases of these elements, in the same method. Most of those were relaxed by a learned potential and then loosely by DFT, which in a few left the potential's cell as it was.", "The states at the Fermi level are averaged over about 0.1 eV.", "A label such as La1 counts that element's sites, in the structure's order.", "Our list of phases has no other structure of this formula, so none was compared.", "r²SCAN can give a metal moments that are too large, or that the real one lacks, and can choose the wrong order."], "caution": "Some of these results are doubtful; see the notes after them.", "values": {"formation_energy_eV_per_atom": 0.073, "energy_above_hull_meV_per_atom": 81, "cohesive_energy_eV_per_atom": 2.85, "band_gap_eV": 0.0, "states_at_fermi_level_per_eV_per_atom": 0.94, "unenhanced_sommerfeld_coefficient_mJ_per_K2_per_mol_of_atoms": 2.23, "density_g_per_cm3": 4.35, "volume_Å3_per_atom": 48.03, "magnetic_order": "ferrimagnetic", "kind_of_order_is_decided_in_this_method": false, "net_moment_μB_per_formula_unit": 0.1, "dimensions_of_bonding": 3, "is_polar": true, "nearest_neighbours_Å": {"La–La": 3.69, "Ba–Ba": 3.97, "Sr–Sr": 3.97}, "neighbours": {"Ba": "4 Ba at 3.97 Å, 4 La at 4.13 Å and 4 Sr at 4.59 Å [cuboctahedron]", "Sr": "4 Sr at 3.97 Å, 4 La at 4.21 Å and 4 Ba at 4.59 Å [cuboctahedron]", "La1": "8 La (4 at 3.69 and 4 at 3.97 Å) and 4 Sr at 4.21 Å [cuboctahedron]", "La2": "8 La (4 at 3.69 and 4 at 3.97 Å) and 4 Ba at 4.13 Å [cuboctahedron]"}, "energy_above_that_mixture_meV_per_atom": 81}, "structure": {"cell": {"a": 3.973, "c": 12.172}, "sites": [["Ba", "1a", 0, 0, 0], ["Sr", "1b", 0.5, 0.5, 0.298], ["La", "1a", 0, 0, 0.5553], ["La", "1b", 0.5, 0.5, 0.7517]], "relaxed_in": "r²SCAN", "before_relaxation": {"source": "a calculated one from the Alexandria database", "space_group": "P4mm", "cell": {"a": 3.958, "c": 11.774}, "sites": [["Ba", "1a", 0, 0, 0], ["Sr", "1b", 0.5, 0.5, 0.2922], ["La", "1a", 0, 0, 0.5429], ["La", "1b", 0.5, 0.5, 0.7397]]}}, "notes_on_the_results": {"notes": ["The formation energy is relative to bcc Ba, fcc Sr (ferromagnetic in r²SCAN, unlike the real metal; the moments lower that metal by about 8 meV per Sr atom) and double hcp La.", "The magnetic order is undecided, since the lowest states are too close to rank with confidence."]}, "run_times": {"relaxation_and_ground_state": ["The learned potential PET-MAD, first guess at the structure, which DFT may not use (4 atoms): 14 s on 4 vCPUs (AMD EPYC).", "r²SCAN single point, 11 runs: from 7 s (4 atoms, 243 k-points, light settings) to 83 s (8 atoms, 128 k-points, spin-polarised, light settings) on 4 vCPUs (AMD EPYC), summing to 6.5 min.", "r²SCAN single point (16 atoms, 64 k-points, spin-polarised, light settings): 63 s on 16 vCPUs (AMD EPYC).", "r²SCAN relaxation (4 atoms, 196 k-points, spin-polarised, 8 steps): 99 s on 4 vCPUs (AMD EPYC).", "r²SCAN relaxation, 3 runs (spin-polarised): from 35 s (8 atoms, 98 k-points, 5 steps) to 3.2 min (8 atoms, 576 k-points, 5 steps) on 16 vCPUs (AMD EPYC), summing to 5.4 min.", "r²SCAN single point with band energies (4 atoms, 1,152 k-points, bands at 126 k-points, spin-polarised): 43 s on 16 vCPUs (AMD EPYC).", "Together these used 2.5 vCPU-hours."]}}